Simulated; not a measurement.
{"title": "Dissociative adsorption, on bare Nb(110): SiH₂Cl₂ dissociates at its bond to Cl", "sort": "dissociative adsorption", "process": "Steps of this sort occur in chemical vapour and atomic layer deposition. These molecules and this surface are one of many combinations that were calculated for comparison, and need not be a working process.", "equation": "SiH₂Cl₂ → SiH₂Cl* + Cl*", "notation": "A star marks what is bound to the surface.", "surface": "bare Nb(110)", "molecules": ["SiH₂Cl₂, dichlorosilane (DCS)"], "series": [{"series": "on several surfaces: SiH₂Cl₂ dissociates at its bond to Cl", "what_changes": "the surface", "here": "bare Nb(110)"}], "method": {"slab": "The slab was cut from the bulk crystal, with 4 atomic layers. The lowest 2 are held at the bulk's places. The cell has r²SCAN+rVV10's own lattice constants. For this record DFT relaxed all but the 32 held atoms of the slab's 64 (Nb₆₄), in a periodic cell of 11.41 by 11.41 Å at 109° (1.23 nm²) that is 27.5 Å high.", "dft": "Plane-wave PAW DFT in our DFT code, with a cutoff of 510 eV (around which the plane waves fade out), a 3×3 mesh of k-points centred on Γ, Gaussian smearing of 0.2 eV and a dipole correction. Each gas is one molecule in a box, at the same cutoff. Structures were converged on r²SCAN+rVV10's own forces, to 0.03 eV/Å unless a doubt says otherwise, by our optimiser, in which a learned potential only chooses the next point. Each energy is then a single point with a search for lower electronic states, magnetic ones included. The values in rev-vdW-DF2 and RPBE are such single points on r²SCAN+rVV10's structures, and not those methods' own minima or saddles. RPBE has no dispersion term, so can put a state that dispersion binds, as it does a large adsorbed molecule, far too high.", "search": "Paths were searched with the potential PET-MAD (PET-MAD-S 1.6, learned from r²SCAN without spin), with D3(BJ) added. From 8 choices of reacting atoms it relaxed 266 poses with the bonds half made, tried to climb from 45 of them to saddles, and drove the bonds from 20 other starts, and found 16 paths, repeats included. The choices were of these sorts: over one Nb atom; with the molecule's Si brought to a Nb atom bonded to ten Nb, and its Cl to a Nb atom bonded to ten Nb; with only the ligand brought to a Nb atom bonded to ten Nb. A second learned potential made 149 further searches for saddles and relaxed 200 poses of the adsorbed gas. One of the lowest paths was then tried in DFT. A lower path, or another reaction altogether, may exist. Any barrier between the gas and the path's start wasn't searched for in DFT.", "zero_point_terms": "They are harmonic, from the vibrations of 6 atoms at and around the reacting bonds, with all the others held. Each is for r²SCAN+rVV10's own states, and needn't suit a method whose value is between others."}, "known_errors": ["This sort of step missed our check against measurements. Against 10 barriers from the gas to the dissociation of H₂, CH₄ and NH₃ on elemental metals, derived from experiments, r²SCAN+rVV10 was off by 0.34 eV on average (55% of their mean size), and too low in 9. Of 24 differences over 0.3 eV between those cases, r²SCAN+rVV10 had the right sign in 24, and was off by 0.26 eV (35%) on average. Most of the references are for a rigid face, where ours relaxes. That of H₂ on Ru is on the way in from the gas, where ours is a later saddle. No precursor was checked.", "In 97 random steps of this kind, searched with one potential, a second search with twice the tries found a path more than 0.1 eV lower, or one with no barrier, in 16, where barriers averaged 0.9 eV. Three slower ones hadn't ended, and neither search can find a mechanism that wasn't among its routes.", "On our structures, mostly of non-metals, VASP's single points repeated 133 of r²SCAN+rVV10's barriers to 0.008 eV on average (1% of their mean size), and 159 reaction energies to 0.012 eV (1%). A finer k-mesh moved such values by under 0.01 eV on average (under 1%), and by 0.17 eV at most.", "Energies are electronic ones, extrapolated to no smearing, with no zero-point, thermal or entropy terms and no spin–orbit coupling. They hold for this slab and coverage, and the slab's size wasn't varied for this case."], "doubts": ["Some of these results are doubtful; see the notes after them."], "reacting_bonds": {"site_and_mechanism": "with only the ligand brought to a Nb atom bonded to ten Nb", "bonds_to_break": ["Si65–Cl69"], "pairs_that_the_search_drew_together": ["Cl69–Nb52"]}, "outcome": "No barrier was found along this path. DFT followed it downhill to the reacted state. It starts 0.26 eV below the reactants apart, with the gas's nearest atom 4.0 Å from one of the surface's.", "values": [{"quantity": "barrier from the path's start to its end", "definition": "No saddle was found, in r²SCAN+rVV10. The other methods didn't test that.", "eV": {"r²SCAN+rVV10": 0.0}}, {"quantity": "reaction energy, with further reactions", "definition": "The energy of the path's end less that of the reactants apart. It's negative where the step releases energy. The product is the minimum in which this path ends, and may not be the lowest. It isn't that of the equation as written, since other bonds have changed too (in the path's end, Nb49–Si65, Nb50–Cl68, Nb52–Si65, Nb60–H66, Nb61–Si65, Nb61–H66, Nb61–Cl68, Nb62–Cl68 and 2 more formed, and Si65–H66 and Si65–Cl68 parted).", "eV": {"r²SCAN+rVV10": -5.85, "rev-vdW-DF2": -5.22, "RPBE": -3.93}, "agreement": "The slab's 2 methods with dispersion agree on the sign, and span 0.63 eV, or 11% of r²SCAN+rVV10's value. RPBE, without dispersion, has the same sign as r²SCAN+rVV10.", "zero_point_term_to_add_eV": {"r²SCAN+rVV10": -0.07}}, {"quantity": "reaction energy to the lowest product found", "definition": "The same equation's energy, to the lowest product of a separate search over sites and conformers, which a learned potential proposed and DFT relaxed. No path to that product was calculated. This case's series take this value. Its route or site, before it relaxed: with only the ligand brought to a Nb atom bonded to ten Nb. In it Si65 is bonded to H66, H67, Cl68, Nb51, Nb63 and Nb52; Cl69 is bonded to Nb64, Nb49 and Nb61.", "eV": {"r²SCAN+rVV10": -3.97, "rev-vdW-DF2": -3.51, "RPBE": -2.53}, "agreement": "The slab's 2 methods with dispersion agree on the sign, and span 0.46 eV, or 12% of r²SCAN+rVV10's value. RPBE, without dispersion, has the same sign as r²SCAN+rVV10."}], "states": {"about": "All of these are r²SCAN+rVV10's, unless a key names another method. An atom's number is its place in the cell, and a bonded neighbour is any atom within about 1.3 times the sum of the covalent radii, which at a saddle can be a mere contact. Energies count from the surface before the step, with any arriving gas far away. Stiff vibrations are the harmonic ones above 1300 cm⁻¹, of the atoms around the reacting bonds alone. Where a molecule has no bound empty level, its LUMO is a state of its box. A d band's centre is taken from 10 eV below the Fermi level to 5 eV above. The dipole is the whole cell's, and is positive where its positive end is on top.", "in_order": [{"state": "the surface before the step", "is": "a minimum", "bonded_neighbours_Å": {"Nb52": "10 Nb at 2.78 to 3.29"}, "bader_charges_e": {"Nb52": -0.11}, "work_function_eV": 4.67, "d_band_centres_from_the_fermi_level_eV": {"Nb52": 0.74}, "dipole_e_Å": 0.04}, {"state": "the arriving gas", "is": "a molecule of SiH₂Cl₂", "lengths_Å": {"Si65–Cl69": 2.04}, "stiff_vibrations_per_cm": [2266, 2280], "bonded_neighbours_Å": {"Si65": "H67 1.47, H66 1.47, Cl68 2.04, Cl69 2.04", "Cl69": "Si65 2.04"}, "bader_charges_e": {"Si65": 2.91, "Cl69": -0.78}, "homo_lumo_gap_eV": {"r²SCAN+rVV10": 7.38}}, {"state": "the path's start", "is": "no minimum, but the point from which DFT's free relaxation began, as the potential's search placed it", "energy_eV": -0.26, "lengths_Å": {"Si65–Cl69": 2.05, "Cl69–Nb52": 3.97}}, {"state": "the path's end", "is": "a minimum", "energy_eV": -5.85, "lengths_Å": {"Si65–Cl69": 3.47, "Cl69–Nb52": 2.65}, "stiff_vibrations_per_cm": [2130], "bonded_neighbours_Å": {"Nb52": "Cl69 2.65, Si65 2.75, 10 Nb at 2.85 to 3.34", "Si65": "H67 1.50, Nb49 2.51, Nb64 2.52, Nb52 2.75, Nb61 2.88", "Cl69": "Nb56 2.53, Nb53 2.56, Nb52 2.65"}, "bader_charges_e": {"Nb52": 0.37, "Si65": 0.02, "Cl69": -0.72, "sum over the atoms from the gas": -2.65}, "work_function_eV": 4.65, "dipole_e_Å": 0.05, "other_bonds_since_the_reactants": "Nb49–Si65, Nb50–Cl68, Nb52–Si65, Nb53–Cl69, Nb56–Cl69, Nb60–H66, Nb61–Si65, Nb61–H66 and 4 more formed, and Si65–H66 and Si65–Cl68 parted"}]}, "structures": {"about": "Positions in Å of the reacting groups and the atoms that hold them, with the vacuum along +z. The slab is periodic in its plane, so two bonded atoms may be printed a cell apart. The minima and saddles are r²SCAN+rVV10's.", "the path's start": "Nb49 3.80 5.39 12.90; Nb50 2.85 8.07 12.90; Nb52 4.75 2.69 12.91; Nb53 6.65 5.38 12.90; Nb56 7.61 2.69 12.90; Nb60 -0.95 2.69 12.90; Nb61 0.95 5.38 12.90; Nb62 0.00 8.07 12.90; Nb64 1.89 2.69 12.90; Si65 3.13 3.97 17.83; H66 1.92 3.97 16.99; H67 2.91 3.36 19.16; Cl68 3.75 5.90 18.10; Cl69 4.59 2.89 16.88", "the path's end": "Nb49 3.92 5.56 12.82; Nb50 2.82 8.11 12.99; Nb52 4.78 2.66 13.04; Nb53 6.71 5.39 12.99; Nb56 7.73 2.55 12.93; Nb60 -0.95 2.66 12.89; Nb61 0.95 5.32 13.08; Nb62 -0.16 8.16 12.94; Nb64 1.85 2.61 12.93; Si65 3.03 4.07 14.63; H66 0.42 3.61 14.01; H67 3.00 4.22 16.12; Cl68 1.26 7.24 14.84; Cl69 6.47 3.63 14.84"}, "notes_on_the_results": {"doubts": ["By the path's end, Nb49–Si65, Nb50–Cl68, Nb52–Si65, Nb60–H66, Nb61–Si65, Nb61–H66, Nb61–Cl68, Nb62–Cl68 and 2 more formed, and Si65–H66 and Si65–Cl68 parted too. The equation doesn't show that, and the energies include it."]}, "run_times": ["search for the step's paths with the learned potential PET-MAD and D3(BJ) (69 atoms): 1,468 s on 16 vCPUs (Intel Xeon).", "first guesses at the step's saddles with the learned potential PET-MAD and D3(BJ) (69 atoms): 199 s on 16 vCPUs (AMD EPYC).", "searches for saddles and their ends with a learned potential, and not DFT, 3 runs (69 atoms): 21 to 164 s each on one shared H100.", "turning groups about their bonds, with no energies: 2 s on 4 vCPUs (AMD EPYC).", "relaxations with a learned potential, and not DFT, 2 runs (69 atoms): 42 to 53 s each on one shared H100.", "checks of the proposed structures with the learned potential PET-MAD and D3(BJ), 2 runs (69 atoms): 18 to 78 s each on 8 vCPUs (AMD EPYC, Intel Xeon).", "r²SCAN+rVV10 relaxation in our DFT code, with the learned potential PET-MAD choosing the steps, 8 runs (64 to 69 atoms): 196 to 2,661 s each on 16 vCPUs (AMD EPYC, Intel Xeon).", "r²SCAN+rVV10 single point in our DFT code, with a search for lower electronic states, 10 runs (64 to 69 atoms): 686 to 2,218 s each on 16 vCPUs (AMD EPYC, AMD EPYC 9755, Intel Xeon, Intel Xeon 6975P-C).", "r²SCAN+rVV10 relaxation of a molecule in our DFT code, with the learned potential PET-MAD choosing the steps (5 atoms): 16 s on 8 vCPUs (AMD EPYC).", "r²SCAN+rVV10 single point of a molecule in our DFT code, with a search for lower electronic states (5 atoms): 19 s on 8 vCPUs (AMD EPYC).", "r²SCAN+rVV10 search for saddles and their ends in our DFT code, with the learned potential PET-MAD choosing the steps (69 atoms): 3,450 s on 16 vCPUs (Intel Xeon).", "search for the lowest product with the learned potential PET-MAD and D3(BJ) (69 atoms): 203 s on 16 vCPUs (Intel Xeon).", "rev-vdW-DF2 single point in our DFT code, with a search for lower electronic states, 3 runs (64 to 69 atoms): 366 to 956 s each on 16 vCPUs (AMD EPYC, Intel Xeon).", "RPBE single point in our DFT code, with a search for lower electronic states, 3 runs (64 to 69 atoms): 357 to 600 s each on 16 vCPUs (AMD EPYC, Intel Xeon).", "rev-vdW-DF2 single point of a molecule in our DFT code, with a search for lower electronic states (5 atoms): 14 s on 8 vCPUs (AMD EPYC).", "RPBE single point of a molecule in our DFT code, with a search for lower electronic states (5 atoms): 9 s on 8 vCPUs (AMD EPYC).", "r²SCAN+rVV10 force constants by finite differences in our DFT code, 2 runs (64 to 69 atoms): 452 to 1,806 s each on 16 vCPUs (Intel Xeon).", "r²SCAN+rVV10 force constants by finite differences in our DFT code (5 atoms): 112 s on 8 vCPUs (AMD EPYC)."]}